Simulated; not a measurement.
{"formula": "CaCu3Pt4O12", "space_group": "Im-3", "property": "magnetic ordering temperature, exchange couplings and magnons", "method": {"name": "r²SCAN fit to collinear orders' energies, with a classical Monte Carlo", "program": "The DFT code and UppASD 6.0.2", "known_error": "Our tests had too few crystals with such spins to give its error."}, "notes": ["These values belong to the calculated collinear order, which may well not be the real one, and another order would have others.", "The couplings are from the energies of collinear orders, with the relaxed crystal held. 12 runs were made, in cells of up to 40 atoms. The k-meshes have 48 to 125 points.", "This fit gave KCuF₃ five times its measured temperature, so with spins on Cu its temperatures may be far too high.", "The model leaves out anisotropy, which can hold a collinear order against a small gain.", "The Curie–Weiss temperature is much rougher than an ordering temperature, and can have the wrong sign where couplings compete.", "A coupling's neighbours are the number of such pairs that an atom of its first site has, on average.", "With the same couplings, quantum spins S would have mean-field and Curie–Weiss temperatures (S + 1)/S times as large as these classical ones.", "The values leave out spin–orbit coupling.", "The remaining notes are on the crystal's structure and ground state.", "The measured crystal that matches it was made under high pressure, and may be only metastable at normal pressure.", "r²SCAN binds monovalent Cu in oxides too weakly against divalent Cu and the metal, by about 0.1 eV for each Cu atom in our test against measurement. So it makes Cu₂O unstable against CuO and Cu, though the real one is stable.", "A non-collinear magnetic order, of which none was calculated, may be lower.", "r²SCAN can choose the wrong magnetic order, or give one to a crystal that really has none."], "caution": "Some of these results are doubtful; see the notes after them.", "values": {"neel_temperature_K": null, "mean_field_temperature_K": null, "curie_weiss_temperature_K": -37, "model_keeps_the_order": false, "magnon_bandwidth_meV": null, "mean_spins_with_what_they_induce_μB": {"Cu": 1.0}, "chief_couplings": [{"pair": "Cu–Cu", "distance_Å": 3.75, "neighbours": 4, "spins": "33% opposed", "J_meV": 0.26}, {"pair": "Cu–Cu", "distance_Å": 5.31, "neighbours": 8, "spins": "half opposed", "J_meV": 0.19}, {"pair": "Cu–Cu", "distance_Å": 6.5, "neighbours": 8, "spins": "half opposed", "J_meV": 0.6}, {"pair": "Cu–Cu", "distance_Å": 7.5, "neighbours": 2, "spins": "67% opposed", "J_meV": -8.3}]}, "structure": {"cell": {"a": 7.503}, "sites": [["Ca", "2a", 0, 0, 0], ["Cu", "6b", 0, 0.5, 0.5], ["Pt", "8c", 0.25, 0.25, 0.25], ["O", "24g", 0, 0.1687, 0.3062]], "relaxed_in": "r²SCAN", "starting_structure": "a measured one from the Crystallography Open Database"}, "measured": ["The measured magnetic order is antiferromagnetic, at low temperature (quoted by Cheng et al., Physical Review B, 2011).", "The measured Néel temperature is 40 K (quoted by Cheng et al., Physical Review B, 2011).", "A real order can be non-collinear, or repeat over a longer distance than any of the few arrangements that are calculated."], "ground_state": {"method": "r²SCAN", "program": "dft", "energy_above_hull_meV_per_atom": 38, "magnetic_order": "antiferromagnetic"}, "notes_on_the_results": {"notes": ["They are fitted to E = −Σ J e·e over pairs of unit vectors, so a positive J favours parallel spins. There are 6 couplings, out to 7.5 Å, which take in those of longer bonds. Of the couplings, 2 are too small to tell from none, and taken as none. The fit misses the energies by 0.14 meV per spin, where those energies span 14 meV per spin. So large a misfit could hide weak couplings that matter, so the results are rough.", "All of one atom's couplings add up to: Cu +5.91 meV. In such a sum each counts as positive where it favours this order. In the model, parallel spins lie 7.7 meV per spin above this order, with the structure held.", "Cooled in UppASD, the model ends in a spiral or canted state, 5.5 meV per spin below this order. That gain is 64.9% of the cooled state's energy. In that state the Cu–Cu pairs at 6.50 Å that are opposed in this order have a mean cosine of +0.02, and the Cu–Cu pairs at 7.50 Å that are parallel in this order have a mean cosine of −0.99.", "In a classical Monte Carlo (UppASD) the cooled state orders at 10 K, against 65 K in mean field. Since that state isn't the collinear order that was calculated, neither of its temperatures is given as a value. Many other orders have almost the same energy, and the order in which the simulated sample began may only be frozen in, so the Monte Carlo's figure is an upper bound.", "The remaining notes are on the crystal's structure and ground state.", "Without a U, the gap in r²SCAN of a compound with moments on an open d shell can be several times too narrow."]}, "run_times": {"this_property": ["r²SCAN single point, 11 runs (spin-polarised): from 11 s (20 atoms, 5×5×5 k-mesh) to 49 s (40 atoms, 48 k-points) on 16 vCPUs (AMD EPYC), summing to 4.9 min.", "r²SCAN single point (20 atoms, 5×5×5 k-mesh, spin-polarised): 15 s on 4 vCPUs (AMD EPYC).", "UppASD, classical Heisenberg Monte Carlo temperature scan with the model's ground state (6 spins and 66 couplings per cell, supercells of some thousands of spins): 81 s on 16 vCPUs (AMD EPYC).", "Together these used 1.7 vCPU-hours."]}}